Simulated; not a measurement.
{"property": "capture of carriers at a defect's level", "host": "bixbyite In₂O₃", "formula": "In2O3", "space_group": "Ia-3", "defect": "Tc on a site of In", "symbol": "Tc_In", "level": "(+3/+2)", "lies_on": "site 2 of In's 2 kinds (6 O at a mean 2.19 Å in the crystal)", "series": ["Capture at the levels of Tc_In in bixbyite In₂O₃", "Capture at the (+3/+2) level of Tc_In in bixbyite In₂O₃, alone and with a neighbouring defect", "Capture at the (+3/+2) level of defects on a site of In in bixbyite In₂O₃", "Capture at the (+3/+2) level of Tc on a cation's site, in several hosts"], "method": "Every value is calculated by DFT, and not measured, in our plane-wave PAW DFT code. Each is under its method's name: the screened hybrid HSE06; DD-r²SCAN, which is r²SCAN with a share of 1/ε∞ = 0.232 of unscreened exact exchange; the middle-range hybrid HISS; or plain r²SCAN, whose gap is too narrow. The cell has 160 sites, on r²SCAN's lattice, with one mean-value k-point and smooth cutoffs centred on 510 eV (HSE06 and HISS) and 540 eV (DD-r²SCAN and r²SCAN). Each charge's start came from a search of many sites, shapes and spins in r²SCAN and HSE06. HSE06 relaxed those starts. To find two states that a downhill path joins, one charge's structure is then given the other charge and relaxed. Each method relaxed both states at those spins, and followed each along the line through the minima, with closed shells kept unpolarised. Lower electronic states were searched for at both minima's structures, and not at the other points. The points take a looser SCF tolerance than the default, which moved a test's energy by under 0.2 meV. Where the carrier leaves its orbital on the defect, the difference of the two curves is extended as a straight line. Levels have Kumagai and Oba's correction (Phys. Rev. B 89, 195205), and count from that method's own band edges. The ions beyond the cell are added, as a second vibration that a point charge displaces, to the relaxation energies, Huang–Rhys factors, light, barriers and cross-sections. Cross-sections follow Alkauskas, Yan and Van de Walle (Phys. Rev. B 90, 075202), on each method's anharmonic curves. All take HSE06's electron–phonon coupling with the bands within 26 meV of the edge, uncorrected for the cell's charge, and a point charge's Sommerfeld factor at HSE06's harmonic mean mass. That analysis is by our own code. There is no spin–orbit coupling, dispersion term, vibrational entropy or narrowing of the gap by vibrations.", "lab_check": {"result": "This kind missed most of the marks that were set before it was compared with measurements. Only its levels passed. The figures are HSE06's, mostly for Si, Ge and GaN, and no gate oxide or silicon nitride was checked.", "levels": "Passed in HSE06 and DD-r²SCAN, and missed in the other two. 55 of 57 were found, and missed by 0.13 eV on average (10% of the gap), and by up to 0.67. DD-r²SCAN's missed by 0.13, HISS's by 0.18 and r²SCAN's by 0.28. Differences within a host missed by 0.14 eV, which is 90% of their mean size, though those over 0.2 eV had the right sign in 93% of pairs. The only three in oxides (Ga₂O₃ and ZnO) were all about 0.4 eV too shallow (34 to 71% of their depth). HSE06's gaps of GaN and AlN are 8% too narrow, and the other hybrids' 5 to 16% too wide. Oxides' gaps may be further off.", "relaxation_energies": "Missed. 20 were too large by 0.17 eV on average (53% of the measured mean), as an offset and not a factor, and the other hybrids' were larger still. In GaN about 0.07 eV of that comes from how the measured ones are defined. Changes within a host were good to 28%, and those over 0.1 eV had the right sign in 96% of pairs. Ten phonon energies were 37% too low, largely as they leave out the ions beyond the cell.", "light": "Missed. All 16 energies were too low, by 0.45 eV on average (17%; DD-r²SCAN's missed by 12% and HISS's by 11%) and by up to 1.3 in ZnO, though changes over 0.2 eV within a host all had the right sign. Ten widths in GaN were within 11% on average, but their order was unreliable.", "cross_sections": "Missed badly. 30 of 44 got a value. The 16 that release under three times their relaxation energy were off by a median factor of 10, and by up to 10⁵. The other 14 were off by a median factor of about 6,000, and by up to 10¹⁰ or more, nearly all too low, as were all 7 at attractive centres.", "barriers": "Missed. The cross-sections' own had a value for only 11, which missed by 0.02 eV on average, or as much as their size. Of the 16 classical barriers on the curves, 8 were under 0.1 eV, and the rest were 0.12 to 2.3 eV. So a high barrier or a small cross-section here doesn't show that the real capture is slow."}, "known_error": "A random sample, of 69 levels of 25 defects, was repeated in HSE06 in a cell about twice as large, at one k-point. In gaps over 2 eV the levels moved by 0.3% of the gap on average, the relaxation energies by 1.5% of their mean and the barriers by 5% of theirs. In narrower gaps those were 1.3%, 7% and 27%, the last mostly in a few cases. Cross-sections typically moved under twofold, but at worst by over 10⁵ (in Ge). By the later, fuller set of those repeats, about one in nine distances between the minima, and one in seven Huang–Rhys factors, moved by 10% or more. Searching 26 crossings in all coordinates changed their barriers by about 20% of their mean, and lowered 5 by over 0.1 eV. In a small cell, VASP's HSE06 repeated 172 sums of the two relaxation energies to 0.3% of their mean in the wider gaps, and to 0.5% in the narrower. In one more it ended in another electronic state, and was 55% higher. A barrier that rests on an extended curve is rough. Searching 47 defects again, with three times the random moves, found a state that was over 0.1 eV lower at 5 of their 154 stable charges (3%), all in oxides.", "definitions": "Q is the mass-weighted distance along the straight line from the higher charge's minimum (x = 0) to the lower's (x = 1). A charge's relaxation energy is its energy at the other's structure above its own minimum. Its phonon energy is from the cell's curvature along Q about that minimum, and its Huang–Rhys factor counts the phonons in its relaxation. A barrier on the curves is the least classical energy at which the two states meet, with the carrier at its band's edge. Tunnelling or a crossing off the line can make a real activation energy far lower, and a repulsive centre's field adds to it. Marcus's is (released − λ)²/4λ, for the mean relaxation energy λ, where the two are within twofold. A capture is inverted if it releases more than the final charge's relaxation energy. Light's energies are vertical ones, between the level and that band's edge. They're given where they lie in the gap and both charges keep the carrier on the defect, and don't show that it glows. A width is at half height, for a Gaussian. It takes one vibration along the line for all those in the cell, and so is narrower than they would give wherever soft and stiff ones both take part. A cross-section is for direct capture by many phonons alone, into one final structure, and is the coefficient over √(3kT/m), with the density-of-states mass. It leaves out capture through excited or hydrogen-like states, other vibrations, Auger capture and light, so a real one can be far larger. The carrier is taken to be in its band, though many oxides trap holes by themselves. A host's atom between the sites, with an empty site beside it, has sometimes just swung aside by about 1 Å, with its bonds whole. A small v is a vacancy.", "notes_with_values_in_HSE06_unless_they_name_another_method": ["In this host HSE06 traps a hole with no defect, about 0.12 eV from its band's edge. So a defect binds one only by as much as its level is deeper than that."], "band_gap_eV": {"HSE06": 2.6, "DD-r²SCAN": 3.52, "HISS": 3.55, "r²SCAN": 1.67}, "level_above_valence_band_eV": {"HSE06": 0.81, "DD-r²SCAN": 1.05, "HISS": 0.97, "r²SCAN": 0.27}, "distance_between_the_minima_u½Å": {"HSE06": 2.31, "DD-r²SCAN": 2.33, "HISS": 2.43, "r²SCAN": 2.07}, "longest_move_of_an_atom_Å": {"HSE06": 0.18, "DD-r²SCAN": 0.18, "HISS": 0.19, "r²SCAN": 0.17}, "part_of_each_relaxation_energy_from_ions_beyond_the_cell_eV": 0.22, "states": [{"charge": 3, "net_spin_μB": 1, "structure_in_HSE06": "One Tc lies on a 6-fold site of In, with 6 O at 1.78 to 2.18 Å.", "relaxation_energy_eV": {"HSE06": 0.95, "DD-r²SCAN": 0.99, "HISS": 1.09, "r²SCAN": 0.76}, "phonon_energy_meV": {"HSE06": 36, "DD-r²SCAN": 37, "HISS": 38, "r²SCAN": 35}, "Huang_Rhys_factor": {"HSE06": 23.0, "DD-r²SCAN": 24.0, "HISS": 26.0, "r²SCAN": 18.0}}, {"charge": 2, "net_spin_μB": 2, "structure_in_HSE06": "One Tc lies on a 6-fold site of In, with 6 O at 1.90 to 2.13 Å.", "relaxation_energy_eV": {"HSE06": 1.03, "DD-r²SCAN": 1.09, "HISS": 1.17, "r²SCAN": 0.88}, "phonon_energy_meV": {"HSE06": 35, "DD-r²SCAN": 35, "HISS": 35, "r²SCAN": 35}, "Huang_Rhys_factor": {"HSE06": 27.0, "DD-r²SCAN": 28.0, "HISS": 30.0, "r²SCAN": 22.0}}], "electron_capture": {"reaction": "Tc_In(+3) + e⁻ → Tc_In(+2)", "centre": "attractive", "energy_released_eV": {"HSE06": 1.8, "DD-r²SCAN": 2.47, "HISS": 2.57, "r²SCAN": 1.4}, "barrier_rests_on_an_extended_curve_in": "DD-r²SCAN and r²SCAN", "barrier_on_the_curves_eV": {"r²SCAN": 0.07}, "Marcus's_barrier_eV": {"HSE06": 0.16, "DD-r²SCAN": 0.49, "HISS": 0.46, "r²SCAN": 0.1}, "emitted_light_eV": {"HSE06": 0.76, "DD-r²SCAN": 1.38, "HISS": 1.4, "r²SCAN": 0.52}, "its_width_at_0_K_eV": {"HSE06": 0.51, "DD-r²SCAN": 0.52, "HISS": 0.54}, "absorbed_light_that_frees_the_carrier_eV": {"DD-r²SCAN": 3.46}, "doubts_on_the_cross_section": "With the coupling at Tc_In(+3) instead, HSE06 gives 1.1e-15 cm². An attractive centre often captures much faster through its hydrogen-like states.", "direct_multiphonon_cross_section_at_300_K_cm²": {"HSE06": 4.9e-17, "DD-r²SCAN": 4.8e-20, "HISS": 6.5e-20, "r²SCAN": 2.1e-16}, "its_range_among_the_hybrids_in_decades": 3.0, "in_HSE06": {"coupling_eV_per_u½Å": 0.0032, "coupling_taken_at": "Tc_In(+2)", "Sommerfeld_factor_at_300_K": 22.0, "coefficient_at_300_K_cm³_per_s": 1.2e-09, "cross_section_cm²": {"150 K": 3.9e-17, "450 K": 6.9e-17}, "its_activation_energy_near_300_K_eV": 0.02}}, "hole_capture": {"reaction": "Tc_In(+2) + h⁺ → Tc_In(+3)", "centre": "repulsive", "energy_released_eV": {"HSE06": 0.81, "DD-r²SCAN": 1.05, "HISS": 0.97, "r²SCAN": 0.27}, "barrier_rests_on_an_extended_curve_in": "DD-r²SCAN", "barrier_on_the_curves_eV": {"HSE06": 0.01, "DD-r²SCAN": 0.0, "HISS": 0.0, "r²SCAN": 0.09}, "Marcus's_barrier_eV": {"HSE06": 0.01, "DD-r²SCAN": 0.0, "HISS": 0.01, "r²SCAN": 0.09}, "emitted_light_eV": {"DD-r²SCAN": 0.06}, "absorbed_light_that_frees_the_carrier_eV": {"HSE06": 1.84, "DD-r²SCAN": 2.14, "HISS": 2.14, "r²SCAN": 1.15}, "doubts_on_the_cross_section": "A point charge overstates the repulsion of so heavy or weakly screened a carrier.", "direct_multiphonon_cross_section_at_300_K_cm²": {"HSE06": "under 1e-24", "DD-r²SCAN": "under 1e-24", "HISS": "under 1e-24", "r²SCAN": "under 1e-24"}, "in_HSE06": {"coupling_eV_per_u½Å": 0.0061, "coupling_taken_at": "Tc_In(+3)", "Sommerfeld_factor_at_300_K": 2.3e-10}}, "agreement_between_methods": {"the_level_lies": {"in the gap's lower half": "HSE06, DD-r²SCAN, HISS and r²SCAN"}, "the_lower_barrier_on_the_curves_is": {"the hole's": "HSE06, DD-r²SCAN and HISS", "neither, within 0.05 eV or both too high": "r²SCAN"}, "the_electron's_capture_is": {"inverted": "HSE06, DD-r²SCAN, HISS and r²SCAN"}, "the_hole's_capture_is": {"not inverted": "HSE06, HISS and r²SCAN", "inverted": "DD-r²SCAN"}, "range_of_λ_among_the_hybrids_as_percent_of_its_mean": 13}, "atoms_in_HSE06": {"orbital_that_takes_the_carrier": "By Löwdin's projections at x = 0.5 and one k-point, which can make like atoms differ, it has 53% on Tc1 (mostly d), 12% on O1 (mostly p), 12% on O2 (mostly p), 6% on O3 (mostly p) and 6% on O4 (mostly p), and 1% on the half of the atoms that is furthest from the defect.", "bonds_and_near_distances_that_change_most_Å_from_+3_to_+2": ["In4–O2 2.537 → 2.341", "In3–O1 2.537 → 2.341", "O1–In2 2.507 → 2.370", "In1–O2 2.506 → 2.370", "O1–Tc1 1.781 → 1.898", "O2–Tc1 1.781 → 1.898"], "columns": "atom | place at x = 0, in Å from the defect's middle | move to x = 1, in Å | moments at x = 0 and 1, in μB | Bader charges likewise", "nearest_atoms": ["Tc1 | 0.00 0.00 0.00 | -0.06 0.00 0.00 | 0.76 1.54 | 2.60 2.40", "O1 | -0.55 -1.12 -1.27 | -0.15 -0.04 -0.08 | -0.01 0.06 | -1.04 -1.16", "O2 | -0.55 1.12 1.27 | -0.15 0.04 0.09 | -0.01 0.06 | -1.04 -1.16", "O3 | 1.30 -0.88 0.98 | 0.02 0.00 0.02 | 0.08 0.09 | -1.13 -1.20", "O4 | 1.30 0.88 -0.98 | 0.02 0.00 -0.01 | 0.08 0.09 | -1.13 -1.20", "O5 | -1.29 -1.34 1.14 | 0.01 0.00 -0.01 | 0.01 0.01 | -1.26 -1.26", "O6 | -1.29 1.34 -1.14 | 0.01 0.00 0.01 | 0.01 0.01 | -1.26 -1.26", "In1 | -2.34 2.56 0.28 | 0.03 -0.01 0.03 | 0.00 0.01 | 1.97 1.97", "In2 | -2.34 -2.56 -0.28 | 0.03 0.01 -0.03 | 0.00 0.01 | 1.97 1.97", "In3 | -2.38 0.09 -2.56 | 0.05 -0.05 0.01 | 0.00 0.01 | 1.97 1.98", "In4 | -2.38 -0.09 2.56 | 0.05 0.05 -0.01 | 0.00 0.01 | 1.97 1.98"]}, "curves_in_HSE06": {"columns": "x | Q in u½Å | the cell's energy in eV above its own minimum, of Tc_In(+3) | of Tc_In(+2). Brackets mark a point that the curve leaves out, as one charge's electrons are changing their state there or before it, and a dash one that wasn't obtained.", "points": ["-1.57 | -3.62 | 2.627 | –", "-1.19 | -2.75 | 1.424 | –", "-0.81 | -1.88 | 0.623 | (2.321)", "-0.42 | -0.97 | 0.158 | 1.697", "0.00 | 0.00 | 0.000 | 0.812", "0.25 | 0.58 | 0.051 | 0.449", "0.50 | 1.16 | 0.195 | 0.196", "0.75 | 1.73 | 0.423 | 0.049", "1.00 | 2.31 | 0.726 | 0.000", "1.42 | 3.29 | (1.367) | 0.136", "1.89 | 4.37 | – | 0.601", "2.36 | 5.45 | – | 1.410", "2.83 | 6.54 | – | 2.618"]}, "host_crystal": {"primitive_cell_Å": ["5.0785 5.0785 5.0785", "5.0785 -5.0785 -5.0785", "-5.0785 5.0785 -5.0785"], "supercell_matrix": [[-1, 1, 0], [-1, -1, -2], [-1, -2, -1]], "nearest_image_Å": 14.4, "means_over_directions_in_r²SCAN": {"optical_permittivity": 4.31, "static_permittivity": 10.5, "mean_longitudinal_optical_phonon_meV": 70}, "masses_of_one_band_and_valley_in_HSE06": {"electron": {"density_of_states": 0.22, "harmonic_mean": 0.22}, "hole": {"density_of_states": 5.0, "harmonic_mean": 4.4}}}, "run_times": ["HSE06 relaxation and search for lower electronic states in our DFT code, 3 runs (160 atoms): 32 to 45 s each on one H100.", "HSE06 in our DFT code: both charges' relaxations, the points of both curves, and the searches for lower electronic states (160 atoms): 253 s on one H100.", "HSE06 relaxation of the perfect supercell, and band edges in the primitive cell, in our DFT code (160 atoms): 18 s on one H200.", "HSE06 electron–phonon couplings with the band edges in our DFT code (160 atoms): 302 s on one H100.", "DD-r²SCAN in our DFT code: both charges' relaxations, the points of both curves, and the searches for lower electronic states (160 atoms): 321 s on one H100.", "DD-r²SCAN relaxation of the perfect supercell, and band edges in the primitive cell, in our DFT code (160 atoms): 17 s on one H100.", "HISS in our DFT code: both charges' relaxations, the points of both curves, and the searches for lower electronic states (160 atoms): 336 s on one H100.", "HISS relaxation of the perfect supercell, and band edges in the primitive cell, in our DFT code (160 atoms): 38 s on one H200.", "r²SCAN in our DFT code: both charges' relaxations, the points of both curves, and the searches for lower electronic states (160 atoms): 1,181 s on 32 vCPUs (AMD EPYC 9755).", "r²SCAN relaxation of the perfect supercell, and band edges in the primitive cell, in our DFT code (160 atoms): 28 s on 32 vCPUs (AMD EPYC)."]}